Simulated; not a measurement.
{"formula": "CdZn4Se5", "space_group": "I-4m2", "property": "point defect", "of": {"defect": "Fe on Zn's site", "site": ["Zn", "4e", 0, 0, 0.3944]}, "method": {"name": "HSE06 supercell at one k-point, with the atoms held where r²SCAN left them after a search in PBEsol, and corrected for its size", "program": "VASP 6.6.1, with our DFT code for the band gap and the permittivities, and pydefect 0.10.1 for the correction", "known_error": "Twelve levels of V to Ni in five semiconductors, none an oxide or halide, lay 0.2 eV too near the valence band on average and up to 0.75."}, "notes": ["VASP then ran HSE06 on five of the defect's structures and on the perfect cell, with the atoms held. Those are the states that were stable in r²SCAN or might become so, with any other spin that lay lowest in PBEsol but that neither of the two could hold, and the hybrid hasn't tested any other charge. The valence-band top is the perfect cell's highest level, moved by r²SCAN's step from its k-point to the true top, and the gap of 2.1 eV is HSE06's by our DFT code.", "Where Fe has a partly filled d or f shell, its levels are less sure, since its structures and spins come from semilocal functionals, and a hybrid too can misplace such a shell.", "An electron that might trap itself beside it wasn't sought. Only the nearest neighbours are listed, so longer bonds may be left out.", "The remaining notes are on the crystal's structure and ground state.", "The gap in r²SCAN is typically 20 to 30% too narrow, by our tests."], "caution": "The crystal's structure or ground state is in some doubt; see the notes after the results.", "structure": {"cell": {"a": 4.057, "c": 28.986}, "sites": [["Cd", "2a", 0, 0, 0], ["Zn", "4e", 0, 0, 0.2019], ["Zn", "4e", 0, 0, 0.3944], ["Se", "2c", 0, 0.5, 0.25], ["Se", "4f", 0, 0.5, 0.0578], ["Se", "4f", 0, 0.5, 0.6537]], "relaxed_in": "r²SCAN", "starting_structure": "a calculated one from the Materials Project"}, "values": {"host_band_gap_eV": 2.11, "stable_charges": [1, 0], "transition_levels": [{"charges": "+1/0", "above_valence_band_eV": 0.29, "below_conduction_band_eV": 1.82}]}, "ground_state": {"method": "r²SCAN", "program": "our DFT code", "energy_above_hull_meV_per_atom": 9, "magnetic_order": "none"}, "notes_on_the_results": {"notes": ["Charges from +2 to −2 were calculated, in a supercell of 90 atoms whose images lie 12.2 Å apart. There, at one mean-value k-point, away from Γ, VASP relaxed 26 defect structures with PBEsol, and then, with r²SCAN, the best at each charge that the defect held. A relaxation stops, often at its first step in the second functional, once it is predicted to gain under 4 meV more in the first or 8 meV in the second, and that gain is counted. One that runs out of steps may have up to 50 meV left. The size correction (after Kumagai and Oba) uses a static permittivity of 9.6 to 9.8 by axis. Of two sites it is on the one that is lowest at a charge of 0, by 0.04 eV in PBEsol. Its other charges were started only there, and on another site its levels may differ.", "As the Fermi level rises through the gap, the defect's charge goes from +1 to 0. (+1/0) lies 0.29 eV above the valence-band top and 1.82 eV below the conduction-band bottom. No negative state was found to be stable in the gap.", "Counting from the valence-band top, the study from r²SCAN's energies, in the same gap, has (+1/0) at 0.76 eV.", "At a charge of 0, with four unpaired electrons and 96% of the atoms' spin on one Fe, it has 4 Se at 2.47 Å, where Zn had 4 Se at 2.46 Å. At a charge of +1, with five unpaired electrons and 86% of the atoms' spin on one Fe, it has 4 Se at 2.41 to 2.44 Å, where Zn had 4 Se at 2.46 Å.", "In HSE06 some of the charge is in a band at a charge of +2 and −2, so those are left out.", "The remaining notes are on the crystal's structure and ground state.", "Learned potentials relaxed some other structures of this formula and put them higher, and DFT didn't calculate them, so one may still be lower."]}, "run_times": {"this_property": ["Our DFT code, r²SCAN single point (10 atoms, 49 k-points): 10 s on 4 vCPUs (AMD EPYC).", "Our DFT code, HSE06 single point with band energies (10 atoms, 49 k-points, bands at 1 k-point): 58 s on 16 vCPUs (AMD EPYC).", "Our DFT code, r²SCAN single point with band energies (10 atoms, 81 k-points, bands at 4 k-points): 14 s on 4 vCPUs (AMD EPYC).", "Our DFT code, r²SCAN DFPT Γ-point phonons, permittivity and Born charges with their ground state (10 atoms, 81 k-points, 200-point k-mesh for the density and further k-points of its own for the field's response): 99 s on 16 vCPUs (AMD EPYC).", "pydefect, finite-size charge corrections, 31 runs: 2 to 3 s each on 4 vCPUs, summing to 71 s.", "Its runs, timed or not, include those on the perfect crystal, and the semilocal search for the defect's structures."]}}